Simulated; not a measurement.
{"series": "Layers of NH2*, on the faces of conductors", "what_changes": "the face", "about": "These values are gathered from the members' own records, and the series may have further members that aren't given here. A pair of members is compared in the methods that have both. The methods disagree on it if two put it in opposite orders, each by more than any stated margin, and it's otherwise too close to tell if one is within that margin. Signs are counted likewise. A percentage is null where the mean size is within the margin. Agreement between methods doesn't show that they're right.", "quantities": [{"quantity": "the rise in the mean energy of a copy from a lone one to 5 a nm², with the layer's energy taken as linear between the calculated counts, in eV", "methods_and_checks": ["Plane-wave PAW DFT. rev-vdW-DF2 made the structures and vibrations, from starts that learned potentials proposed, and r²SCAN+rVV10, optB88-vdW and RPBE are single points on those structures. optB88-vdW is close kin to rev-vdW-DF2, so their agreement shows little. RPBE has no dispersion, so it binds large fragments too weakly, to the slab and to each other. A star marks what is adsorbed. Energies are electronic, with no zero-point energy unless they say so. PET-MAD ran with D3 dispersion. Each layer is the lowest that was found with every copy whole and touching the slab, and with no atom of the slab over about 1.8 Å from its site. It has to repeat with the cell, so an order that doesn't fit is missed. Copies may not come within bonding distance, of about 1.25 single bonds, except by metal, Si or B atoms, or as bare P. Nothing here tests a layer against breaking up, or against a compound of the film. Against the 7 densest layers seen in vacuum on Ru and Rh, the mean absolute error was 0.10 of a layer (17% of the mean size) in rev-vdW-DF2, 0.14 (23%) in r²SCAN+rVV10, 0.10 (17%) in optB88-vdW and 0.08 (14%) in RPBE. Ours end where one more molecule binds by under 30 kT, partly at assumed temperatures, and Cl's and Br's were 56% and 31% too dense in rev-vdW-DF2, though slow sticking may limit the measured ones. Against 2 measured falls of binding with coverage on Ru, the mean absolute error was 0.18 eV (41% of the mean size) in rev-vdW-DF2, 0.15 (34%) in r²SCAN+rVV10, 0.18 (40%) in optB88-vdW and 0.07 (16%) in RPBE. So rev-vdW-DF2 met our pass mark (20% in the layers, and 0.2 eV and 50% in the falls). No measured case was of a large ligand, or on Mo or a compound."], "members": [{"member": "Al₃Sc(111)", "note": "Its own record lists doubts.", "rev-vdW-DF2": 0.08, "r²SCAN+rVV10": 0.08, "optB88-vdW": 0.08, "RPBE": 0.1}, {"member": "Al₃Ta(110)", "note": "Its own record lists doubts.", "rev-vdW-DF2": 0.21, "r²SCAN+rVV10": 0.23, "optB88-vdW": 0.21, "RPBE": 0.25}, {"member": "Al₃Ti(110)", "note": "Its own record lists doubts.", "rev-vdW-DF2": 0.19, "r²SCAN+rVV10": 0.22, "optB88-vdW": 0.19, "RPBE": 0.21}, {"member": "C49-TiSi₂(021)", "note": "Its own record lists doubts.", "rev-vdW-DF2": 0.49, "r²SCAN+rVV10": 0.55, "optB88-vdW": 0.48, "RPBE": 0.45}, {"member": "C54-TiSi₂(111)", "note": "It includes a rebuilding of the face, and so isn't only the copies' effect on each other.", "rev-vdW-DF2": 0.03, "r²SCAN+rVV10": 0.06, "optB88-vdW": 0.0, "RPBE": 0.05}, {"member": "C54-TiSi₂(131)", "note": "Its own record lists doubts.", "rev-vdW-DF2": 0.18, "r²SCAN+rVV10": 0.2, "optB88-vdW": 0.18, "RPBE": 0.2}, {"member": "CoAl(110)", "note": "Its own record lists doubts.", "rev-vdW-DF2": 0.06, "r²SCAN+rVV10": 0.06, "optB88-vdW": 0.06, "RPBE": 0.09}, {"member": "CoSi(100)", "note": "Its own record lists doubts.", "rev-vdW-DF2": 0.17, "r²SCAN+rVV10": 0.18, "optB88-vdW": 0.17, "RPBE": 0.22}, {"member": "CoSi₂(110)", "note": "Its own record lists doubts.", "rev-vdW-DF2": 0.15, "r²SCAN+rVV10": 0.06, "optB88-vdW": 0.17, "RPBE": 0.19}, {"member": "CoSi₂(111)", "note": "Its own record lists doubts.", "rev-vdW-DF2": 0.15, "r²SCAN+rVV10": 0.18, "optB88-vdW": 0.14, "RPBE": 0.18}, {"member": "CsCl-type RuSi(110)", "note": "Its own record lists doubts.", "rev-vdW-DF2": 0.1, "r²SCAN+rVV10": 0.09, "optB88-vdW": 0.1, "RPBE": 0.13}, {"member": "Cu(111)", "rev-vdW-DF2": 0.0, "r²SCAN+rVV10": 0.0, "optB88-vdW": -0.01, "RPBE": 0.02}, {"member": "D0₂₃-ZrAl₃(110)", "note": "Its own record lists doubts.", "rev-vdW-DF2": 0.44, "r²SCAN+rVV10": 0.49, "optB88-vdW": 0.42, "RPBE": 0.46}, {"member": "HfN(100)", "note": "Its own record lists doubts.", "rev-vdW-DF2": -0.09, "r²SCAN+rVV10": -0.11, "optB88-vdW": -0.1, "RPBE": -0.1}, {"member": "HfSi(210)", "note": "Its own record lists doubts.", "rev-vdW-DF2": 0.06, "r²SCAN+rVV10": 0.06, "optB88-vdW": 0.04, "RPBE": 0.03}, {"member": "Ir(100)", "note": "Its own record lists doubts.", "rev-vdW-DF2": 0.13, "r²SCAN+rVV10": 0.13, "optB88-vdW": 0.14, "RPBE": 0.15}, {"member": "Ir(111)", "rev-vdW-DF2": 0.2, "r²SCAN+rVV10": 0.21, "optB88-vdW": 0.19, "RPBE": 0.21}, {"member": "Ir(211)", "note": "Its own record lists doubts.", "rev-vdW-DF2": 0.42, "r²SCAN+rVV10": 0.41, "optB88-vdW": 0.42, "RPBE": 0.46}, {"member": "IrAl(110)", "note": "Its own record lists doubts.", "rev-vdW-DF2": 0.03, "r²SCAN+rVV10": 0.01, "optB88-vdW": 0.03, "RPBE": 0.07}, {"member": "IrSi(011)", "note": "Its own record lists doubts.", "rev-vdW-DF2": 0.06, "r²SCAN+rVV10": 0.06, "optB88-vdW": 0.07, "RPBE": 0.11}, {"member": "MnP-type RhSi(011)", "note": "Its own record lists doubts.", "rev-vdW-DF2": 0.09, "r²SCAN+rVV10": 0.12, "optB88-vdW": 0.08, "RPBE": 0.12}, {"member": "Mo(110)", "rev-vdW-DF2": 0.01, "r²SCAN+rVV10": 0.0, "optB88-vdW": 0.01, "RPBE": 0.03}, {"member": "Mo(111)", "rev-vdW-DF2": 0.03, "r²SCAN+rVV10": 0.02, "optB88-vdW": 0.02, "RPBE": 0.04}, {"member": "Mo(321)", "rev-vdW-DF2": 0.19, "r²SCAN+rVV10": 0.21, "optB88-vdW": 0.2, "RPBE": 0.23}, {"member": "Mo₃Si(110)", "note": "Its own record lists doubts.", "rev-vdW-DF2": 0.12, "r²SCAN+rVV10": 0.12, "optB88-vdW": 0.11, "RPBE": 0.12}, {"member": "Mo₅Si₃(110)", "note": "Its own record lists doubts.", "rev-vdW-DF2": 0.36, "r²SCAN+rVV10": 0.37, "optB88-vdW": 0.35, "RPBE": 0.31}, {"member": "NbSi₂(10-12)", "note": "Its own record lists doubts.", "rev-vdW-DF2": 0.32, "r²SCAN+rVV10": 0.35, "optB88-vdW": 0.31, "RPBE": 0.3}, {"member": "Ni(111)", "note": "Its own record lists doubts.", "rev-vdW-DF2": 0.1, "r²SCAN+rVV10": 0.02, "optB88-vdW": 0.09, "RPBE": 0.1}, {"member": "NiAl(100)", "note": "Its own record lists doubts.", "rev-vdW-DF2": 0.29, "r²SCAN+rVV10": 0.33, "optB88-vdW": 0.29, "RPBE": 0.31}, {"member": "NiAl(110)", "note": "Its own record lists doubts.", "rev-vdW-DF2": 0.05, "r²SCAN+rVV10": -0.04, "optB88-vdW": 0.08, "RPBE": 0.1}, {"member": "NiSi(010)", "note": "Its own record lists doubts.", "rev-vdW-DF2": 0.07, "r²SCAN+rVV10": 0.04, "optB88-vdW": 0.06, "RPBE": 0.05}, {"member": "NiSi(111)", "note": "Its own record lists doubts.", "rev-vdW-DF2": 0.08, "r²SCAN+rVV10": 0.09, "optB88-vdW": 0.1, "RPBE": 0.17}, {"member": "Ni₂Al₃(10-11)", "note": "Its own record lists doubts.", "rev-vdW-DF2": 0.38, "r²SCAN+rVV10": 0.42, "optB88-vdW": 0.36, "RPBE": 0.45}, {"member": "Pt(111)", "note": "Its own record lists doubts.", "rev-vdW-DF2": 0.24, "r²SCAN+rVV10": 0.26, "optB88-vdW": 0.23, "RPBE": 0.23}, {"member": "PtSi(011)", "note": "Its own record lists doubts.", "rev-vdW-DF2": -0.02, "r²SCAN+rVV10": -0.01, "optB88-vdW": -0.02, "RPBE": -0.01}, {"member": "Rh(100)", "rev-vdW-DF2": 0.09, "r²SCAN+rVV10": 0.08, "optB88-vdW": 0.09, "RPBE": 0.1}, {"member": "Rh(111)", "note": "Its own record lists doubts.", "rev-vdW-DF2": 0.12, "r²SCAN+rVV10": 0.11, "optB88-vdW": 0.11, "RPBE": 0.13}, {"member": "Rh(211)", "note": "Its own record lists doubts.", "rev-vdW-DF2": 0.28, "r²SCAN+rVV10": 0.27, "optB88-vdW": 0.29, "RPBE": 0.32}, {"member": "RhAl(110)", "note": "Its own record lists doubts.", "rev-vdW-DF2": 0.04, "r²SCAN+rVV10": 0.03, "optB88-vdW": 0.04, "RPBE": 0.09}, {"member": "Ru(0001)", "note": "Its own record lists doubts.", "rev-vdW-DF2": 0.09, "r²SCAN+rVV10": 0.08, "optB88-vdW": 0.08, "RPBE": 0.1}, {"member": "Ru(10-11)", "rev-vdW-DF2": 0.08, "r²SCAN+rVV10": 0.08, "optB88-vdW": 0.09, "RPBE": 0.11}, {"member": "Ru(10-15)", "rev-vdW-DF2": 0.27, "r²SCAN+rVV10": 0.27, "optB88-vdW": 0.27, "RPBE": 0.32}, {"member": "RuAl(100)", "note": "Its own record lists doubts.", "rev-vdW-DF2": 0.11, "r²SCAN+rVV10": 0.09, "optB88-vdW": 0.1, "RPBE": 0.13}, {"member": "RuAl(110)", "rev-vdW-DF2": 0.12, "r²SCAN+rVV10": 0.14, "optB88-vdW": 0.1, "RPBE": 0.16}, {"member": "ScSi(010)", "note": "Its own record lists doubts.", "rev-vdW-DF2": 0.15, "r²SCAN+rVV10": 0.16, "optB88-vdW": 0.13, "RPBE": 0.17}, {"member": "TaSi₂(10-12)", "note": "It includes a rebuilding of the face, and so isn't only the copies' effect on each other.", "rev-vdW-DF2": 0.3, "r²SCAN+rVV10": 0.33, "optB88-vdW": 0.28, "RPBE": 0.29}, {"member": "TiN(100)", "note": "Its own record lists doubts.", "rev-vdW-DF2": -0.06, "r²SCAN+rVV10": -0.05, "optB88-vdW": -0.06, "RPBE": -0.01}, {"member": "TiSi(210)", "note": "Its own record lists doubts.", "rev-vdW-DF2": 0.16, "r²SCAN+rVV10": 0.19, "optB88-vdW": 0.15, "RPBE": 0.19}, {"member": "Ti₅Si₃(0001)", "note": "Its own record lists doubts.", "rev-vdW-DF2": 0.61, "r²SCAN+rVV10": 0.64, "optB88-vdW": 0.58, "RPBE": 0.5}, {"member": "W(110)", "rev-vdW-DF2": 0.02, "r²SCAN+rVV10": 0.02, "optB88-vdW": 0.01, "RPBE": 0.06}, {"member": "ZrSi₂(021)", "note": "Its own record lists doubts.", "rev-vdW-DF2": 0.53, "r²SCAN+rVV10": 0.6, "optB88-vdW": 0.52, "RPBE": 0.54}, {"member": "hexagonal MoSi₂(10-11)", "note": "It includes a rebuilding of the face, and so isn't only the copies' effect on each other.", "rev-vdW-DF2": 0.37, "r²SCAN+rVV10": 0.41, "optB88-vdW": 0.37, "RPBE": 0.34}, {"member": "tetragonal MoSi₂(110)", "note": "Its own record lists doubts.", "rev-vdW-DF2": 0.23, "r²SCAN+rVV10": 0.28, "optB88-vdW": 0.21, "RPBE": 0.21}, {"member": "tetragonal MoSi₂(112)", "note": "It includes a rebuilding of the face, and so isn't only the copies' effect on each other.", "rev-vdW-DF2": 0.16, "r²SCAN+rVV10": 0.18, "optB88-vdW": 0.14, "RPBE": 0.26}, {"member": "tetragonal WSi₂(112)", "note": "It includes a rebuilding of the face, and so isn't only the copies' effect on each other.", "rev-vdW-DF2": 0.15, "r²SCAN+rVV10": 0.17, "optB88-vdW": 0.13, "RPBE": 0.2}, {"member": "β-Mo₂N(001)", "rev-vdW-DF2": -0.01, "r²SCAN+rVV10": -0.02, "optB88-vdW": -0.02, "RPBE": -0.02}, {"member": "γ-TiAl(110)", "note": "It includes a rebuilding of the face, and so isn't only the copies' effect on each other.", "rev-vdW-DF2": 0.16, "r²SCAN+rVV10": 0.18, "optB88-vdW": 0.15, "RPBE": 0.21}, {"member": "δ-Ni₂Si(100)", "note": "Its own record lists doubts.", "rev-vdW-DF2": 0.25, "r²SCAN+rVV10": 0.29, "optB88-vdW": 0.23, "RPBE": 0.26}, {"member": "ε-TaN(10-11)", "note": "Its own record lists doubts.", "rev-vdW-DF2": 0.32, "r²SCAN+rVV10": 0.33, "optB88-vdW": 0.33, "RPBE": 0.36}, {"member": "η₂-CuAl(001)", "note": "It includes a rebuilding of the face, and so isn't only the copies' effect on each other.", "rev-vdW-DF2": 0.32, "r²SCAN+rVV10": 0.28, "optB88-vdW": 0.32, "RPBE": 0.34}, {"member": "θ-CuAl₂(001)", "note": "Its own record lists doubts.", "rev-vdW-DF2": 0.2, "r²SCAN+rVV10": 0.31, "optB88-vdW": 0.18, "RPBE": 0.22}, {"member": "θ-CuAl₂(101)", "note": "It includes a rebuilding of the face, and so isn't only the copies' effect on each other.", "rev-vdW-DF2": 0.11, "r²SCAN+rVV10": 0.19, "optB88-vdW": 0.08, "RPBE": 0.16}], "agreement": {"margin": 0.03, "all methods but RPBE": {"on_each_member's_sign": {"agree": 51, "disagree": 1, "too_close_to_tell": 10}, "on_each_pair's_order": {"agree": 1480, "disagree": 24, "too_close_to_tell": 387}}, "all methods": {"on_each_member's_sign": {"agree": 49, "disagree": 1, "too_close_to_tell": 12}, "on_each_pair's_order": {"agree": 1417, "disagree": 38, "too_close_to_tell": 436}}, "r²SCAN+rVV10 against rev-vdW-DF2": {"on_each_member's_sign": {"agree": 51, "disagree": 1, "too_close_to_tell": 10}, "on_each_pair's_order": {"agree": 1528, "disagree": 11, "too_close_to_tell": 352}, "mean_difference": 0.00919, "mean_absolute_difference_as_percent_of_the_mean_size": 14.2, "mean_absolute_difference_in_changes_between_members_as_percent_of_their_mean_size": 22.4}, "optB88-vdW against rev-vdW-DF2": {"on_each_member's_sign": {"agree": 54, "disagree": 0, "too_close_to_tell": 8}, "on_each_pair's_order": {"agree": 1563, "disagree": 0, "too_close_to_tell": 328}, "mean_difference": -0.00629, "mean_absolute_difference_as_percent_of_the_mean_size": 6.0, "mean_absolute_difference_in_changes_between_members_as_percent_of_their_mean_size": 8.2}, "RPBE against rev-vdW-DF2": {"on_each_member's_sign": {"agree": 52, "disagree": 0, "too_close_to_tell": 10}, "on_each_pair's_order": {"agree": 1500, "disagree": 7, "too_close_to_tell": 384}, "mean_difference": 0.0198, "mean_absolute_difference_as_percent_of_the_mean_size": 17.9, "mean_absolute_difference_in_changes_between_members_as_percent_of_their_mean_size": 21.7}}}]}